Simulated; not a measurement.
{"formula": "ZnO", "space_group": "P6_3mc", "property": "barrier to an ion's migration", "of": {"ion": "Zn", "charge": 2, "mechanism": "vacancy", "path": "the easiest"}, "method": {"name": "r²SCAN in a supercell, on paths from nudged elastic bands in the learned potential PET-MAD", "program": "The DFT code, with UPET 0.3.1 and ASE 3.30 for the paths", "known_error": "For doubly charged ions in crystals without moments we have compared only four barriers with measurements, which plain r²SCAN missed by 0.1 to 0.3 eV, three of them too low."}, "notes": ["The barrier is the least energy, above the lowest form of one isolated vacancy, at which the hops that were found join into an endless path. The energy to make the vacancy, its binding to other defects, and zero-point motion are left out.", "The supercell has 72 atoms and repeats every 9.7 Å, with the crystal's lattice held. The vacancy is made by removing Zn²⁺, against a uniform background charge, so no polaron goes with it.", "The potential's own values, the neighbours at the saddle and the size corrections come from structures that the learned potential PET-MAD relaxed and DFT didn't. The potential was trained on r²SCAN, and has no notion of charge.", "Each energy has its own size correction, for the strain between the defect and its periodic copies, which the potential finds in a cell of 216 atoms. By a sum over point charges, the charge's interaction with its copies makes the barrier too high by about 0.5 eV divided by the static permittivity, which wasn't calculated.", "Fixed settings of the search for hops, unless a run says otherwise: BFGS relaxes the defect's forms to 0.015 eV/Å or for 150 steps, whichever comes first. A band starts with 5 to 9 images between its ends, and has springs of 1 eV/Å² and the improved tangent. FIRE moves it to 0.3 eV/Å or for 25 steps, and then, with its top image climbing and looser limits for the others, to 0.04 eV/Å or for 80 steps. A band that passes a resting place is split there. A top image that hasn't settled is then moved on its own, by BFGS. A hop is given up if its ends relax to other places, if over 0.12 eV/Å is left on its top image, or if an atom jumps over 2.2 Å between images. In a larger cell BFGS relaxes each form and saddle to 0.01 eV/Å or for 110 steps, with a saddle kept from moving along its band. Any band still running 120 minutes into the search is stopped, and so is any relaxation at 180 minutes.", "Fixed settings of DFT's correction of a hop: it takes up to 10 quasi-Newton steps, which start from the potential's force constants and move no atom over 0.2 Å. They end once the next is predicted to change the energy by under 0.02 eV, or 0.06 after the last that is allowed, and that change is added. A saddle whose first forces reach 0.15 eV/Å (rms) is also tested by a step off it.", "The remaining notes are on the crystal's structure and ground state.", "The gap of an oxide of Zn, Cd, In or tetravalent Sn in r²SCAN is often half the real one."], "caution": "Some of these results are doubtful; see the notes after them.", "structure": {"cell": {"a": 3.236, "c": 5.21}, "sites": [["Zn", "2b", "1/3", "2/3", 0], ["O", "2b", "1/3", "2/3", 0.3798]], "relaxed_in": "r²SCAN", "starting_structure": "a measured one from the Crystallography Open Database"}, "values": {"barrier_eV": 0.94, "path_crosses_the_crystal": "in all three directions", "hops_calculated_in_DFT": [{"between": "two Zn sites", "length_Å": 3.21, "saddle_above_the_lowest_form_eV": 0.94}, {"between": "two Zn sites", "length_Å": 3.24, "direction": "along a", "saddle_above_the_lowest_form_eV": 0.99}], "neighbours_of_the_moving_ion": {"at_the_limiting_saddle": "2 O at 1.79 to 1.86 Å", "nearest_other_atom_there": "O at 2.54 Å", "nearest_O_there_had_they_not_moved": "1.50 to 1.73 Å", "nearest_O_when_it_is_on_its_lattice_site": "4 at 1.97 Å"}, "size_correction_in_the_barrier_eV": -0.03, "by_the_learned_potential_alone": {"barrier_eV": 0.95, "energies_along_the_limiting_hop_without_size_correction_eV": [0.0, 0.39, 0.98, 0.76, 0.53, 0.32, 0.0], "limiting_hop_bows_by_Å": 0.4}}, "ground_state": {"method": "r²SCAN", "program": "dft", "energy_above_hull_meV_per_atom": 0, "magnetic_order": "none"}, "notes_on_the_results": {"notes": ["For the vacancy and the saddle, DFT's energy is that of a structure which the potential relaxed and DFT didn't, since DFT's forces on it were already small.", "On the potential's vacancy and saddle, r²SCAN found forces of 0.06 eV/Å (rms), so small that the energy to be gained by relaxing was only estimated.", "In the supercell the potential has 0.98 eV for the saddle that limits its own easiest path, and on the same structures, with no atom moved, a second potential, PET-OMat, has 0.95 eV.", "The search follows a limited number of forms and hops, and can miss a lower path. Of 3 candidate hops, 2 were followed to a saddle."]}, "run_times": {"this_property": ["The learned potential PET-MAD, relaxations and nudged elastic bands for a vacancy's hops (71 atoms, at least 2 paths, minima and saddles relaxed again with 215 atoms): 95 s on 16 vCPUs (AMD EPYC).", "The learned potential PET-MAD, finite-difference Hessian to precondition DFT's steps, 3 runs (71 atoms): 38 to 76 s each on 4 vCPUs, summing to 3.1 min.", "r²SCAN single point, 4 runs (71 atoms, 1 k-point, charged cell): 34 to 79 s each on 4 vCPUs, summing to 3.6 min.", "Together these used 52 vCPU-minutes."]}}